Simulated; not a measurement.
{"formula": "MgFe2(PO4)2", "space_group": "P1", "property": "vacancy", "of": {"defect": "O vacancy", "site": ["O", "1a", 0.8104, 0.3692, 0.3843], "charge": 0}, "method": {"name": "r²SCAN+U (U = 2.5 eV on Fe) supercell, relaxed in a fixed cell", "program": "dft", "known_error": ""}, "notes": ["It is in an antiferromagnetic supercell of 104 atoms that repeats every 10.3 Å.", "With a U, the energy of elemental O has a shift that is fitted to measured formation enthalpies.", "In the compound the chemical potential of O is at most its element's, and wherever it is lower, the vacancy costs less by as much.", "Only the neutral defect was calculated, though in a crystal with a gap a charged one may cost less.", "An element's sites are numbered in the order in which the structure lists them.", "The remaining notes are on the crystal's structure and ground state.", "In our tests on oxides, the gap in r²SCAN with a U missed measured ones by 0.5 eV on average, and was about as often too wide as too narrow.", "r²SCAN+U can choose the wrong magnetic order, or give one to a crystal that really has none."], "caution": "Some of these results are doubtful; see the notes after them.", "structure": {"cell": {"a": 4.986, "b": 5.132, "c": 6.54, "alpha": 74.91, "beta": 87.43, "gamma": 67.2}, "sites": [["Mg", "1a", 0, 0, 0], ["Fe", "1a", 0.2293, 0.2887, 0.3586], ["Fe", "1a", 0.6544, 0.7954, 0.747], ["P", "1a", 0.3198, 0.4079, 0.8433], ["P", "1a", 0.5993, 0.6791, 0.2756], ["O", "1a", 0.1148, 0.7362, 0.7689], ["O", "1a", 0.1995, 0.2625, 0.0402], ["O", "1a", 0.3011, 0.6762, 0.2246], ["O", "1a", 0.333, 0.2319, 0.6812], ["O", "1a", 0.5612, 0.8789, 0.4261], ["O", "1a", 0.6327, 0.3889, 0.8812], ["O", "1a", 0.7178, 0.8057, 0.0682], ["O", "1a", 0.8104, 0.3692, 0.3843]], "relaxed_in": "r²SCAN+U (U = 2.5 eV on Fe)", "starting_structure": "a calculated one from the Materials Project"}, "values": {"formation_energy_with_its_atom_put_in_its_element_eV": 4.68, "element_as": "O₂'s fitted energy", "change_of_net_moment_muB": 0.0}, "ground_state": {"method": "r²SCAN+U", "program": "dft", "energy_above_hull_meV_per_atom": 37, "magnetic_order": "antiferromagnetic"}, "notes_on_the_results": {"notes": ["Of the sites that DFT relaxed, the cheapest is O8.", "Relaxing moves the nearest atom, P, by 0.18 Å inwards. The only distance that shortens by 0.4 Å or more, to under 3.6 Å, is Fe–P, from 2.98 to 2.57 Å.", "The crystal's gap in r²SCAN+U is 2.68 eV, and the vacancy leaves no level deep in it, and no free electrons or holes. Its filled levels lie in the valence band or near it, so any electrons that it frees lie that low, which doesn't rule out a deep donor.", "Taken as a simple anion's, the vacancy frees two electrons. A U can hold them on single atoms, so relaxations were started with them on chosen atoms, and with none chosen. In the lowest, no single atom with a U takes up much of them. Every start ended in that state. Other placements may be lower.", "A learned potential (PET-OMat) gave DFT its first guesses, and found no other low minimum by pushing the atoms around this vacancy. Also relaxed: O1, 0.07 eV higher (its largest move is Mg's 1.07 Å and its shortest new contact is Mg–O at 2.13 Å); O2, 0.08 eV higher (its largest move is O's 0.62 Å and its shortest new contact is Mg–O at 2.16 Å); O4, 0.15 eV higher (its largest move is Fe's 0.40 Å and its shortest new contact is Fe–P at 2.70 Å); O5, 0.26 eV higher; O6, 0.49 eV higher; O3, 0.51 eV higher; O7, 0.56 eV higher."]}, "run_times": {"this_property": ["The learned potential PET-OMat, relaxations of a supercell with a vacancy (103 atoms, 8 defect positions): 4.6 min on 16 vCPUs (AMD EPYC).", "r²SCAN+U relaxation in a fixed cell, 25 runs (8 k-points, spin-polarised): from 1.8 min (103 atoms, 6 steps) to 24 min (103 atoms, 9 steps) on 16 vCPUs, summing to 2.7 h.", "r²SCAN+U single point, 5 runs (spin-polarised): from 20 s (26 atoms, 72 k-points) to 3.8 min (103 atoms, 18 k-points) on 16 vCPUs, summing to 7.4 min.", "Together these used 46 vCPU-hours.", "Its runs, timed or not, include those on the perfect crystal, but not any shared ones behind its element's energy."]}}